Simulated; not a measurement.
{"formula": "ScMg2Zr", "space_group": "P4mm", "property": "electric field gradients and quadrupole couplings", "method": {"name": "r²SCAN", "program": "dft", "known_error": "In our tests on 74 crystals, 83 quadrupole couplings of various elements lay typically 10% from the measured ones, and within 25% four times in five, though small ones can be far off."}, "notes": ["The gradients are for atoms at rest. Vzz is the tensor's principal value of largest size. A coupling is the size of eQVzz/h, for the isotope's tabulated quadrupole moment Q (Stone, IAEA, INDC(NDS)-0833, 2021). A site's number counts its element's sites in the structure's order."], "caution": "Some of these results are doubtful; see the notes after them.", "structure": {"cell": {"a": 3.242, "c": 8.81}, "sites": [["Sc", "1a", 0, 0, 0], ["Mg", "1a", 0, 0, 0.4974], ["Mg", "1b", 0.5, 0.5, 0.7377], ["Zr", "1b", 0.5, 0.5, 0.2418]], "relaxed_in": "r²SCAN", "starting_structure": "a calculated one from the Alexandria database"}, "values": {"sites": {"Sc": {"Vzz_1e21_V_per_m2": 0.63, "asymmetry": 0.0, "Vzz_axis": "along c", "isotope": "45Sc", "quadrupole_coupling_size_MHz": 3.37, "highest_NQR_line_MHz": 0.722}, "Mg1": {"Vzz_1e21_V_per_m2": -0.19, "asymmetry": 0.0, "isotope": "25Mg", "quadrupole_coupling_size_MHz": 0.917, "highest_NQR_line_MHz": 0.275}, "Mg2": {"Vzz_1e21_V_per_m2": 0.0}, "Zr": {"Vzz_1e21_V_per_m2": 4.04, "asymmetry": 0.0, "isotope": "91Zr", "quadrupole_coupling_size_MHz": 17.2, "highest_NQR_line_MHz": 5.15}}}, "ground_state": {"method": "r²SCAN", "program": "dft", "energy_above_hull_meV_per_atom": 0, "magnetic_order": "none"}, "notes_on_the_results": {"notes": ["At Mg2, Vzz is under 0.005 in size, and is counted as zero.", "At Mg1 and Zr, a coarser mesh of k-points may change the gradient by up to a quarter, or by 0.04 × 10²¹ V/m² where it is small."]}, "run_times": {"this_property": ["r²SCAN single point with electric field gradients (4 atoms, 10,368 k-points): 17 s on 16 vCPUs (AMD EPYC).", "r²SCAN single point with electric field gradients (4 atoms, 4,332 k-points): 27 s on 4 vCPUs (AMD EPYC).", "Together these used 6.3 vCPU-minutes."]}}